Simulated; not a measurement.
{"formula": "MgP2O6", "space_group": "C2/c", "property": "point defect", "of": {"defect": "Zn on Mg's site", "site": ["Mg", "4c", 0.25, 0.25, 0]}, "method": {"name": "HSE06 supercell at one k-point, with the atoms held where r²SCAN left them after a search in PBEsol, and corrected for its size", "program": "VASP 6.6.1, with our DFT code for the band gap and the permittivities, and pydefect 0.10.1 for the correction", "known_error": "This sort of defect wasn't checked systematically, but donors' levels deeper than 0.1 eV were 0.3 eV from measured ones on average, and anion vacancies' 0.5 eV."}, "notes": ["An electron that might trap itself beside it wasn't sought.", "The remaining notes are on the crystal's structure and ground state.", "The gap in r²SCAN is typically 20 to 30% too narrow, by our tests."], "caution": "Some of these results are doubtful; see the notes after them.", "structure": {"cell": {"a": 11.749, "b": 8.261, "c": 9.982, "beta": 119.04}, "sites": [["Mg", "4c", 0.25, 0.25, 0], ["Mg", "4e", 0, 0.5526, 0.25], ["P", "8f", 0.0088, 0.2383, 0.4768], ["P", "8f", 0.1972, 0.0096, 0.6967], ["O", "8f", 0.0289, 0.3809, 0.4033], ["O", "8f", 0.0493, 0.2588, 0.9185], ["O", "8f", 0.0759, 0.1072, 0.1517], ["O", "8f", 0.1444, 0.146, 0.5665], ["O", "8f", 0.2016, 0.4191, 0.8246], ["O", "8f", 0.2333, 0.0795, 0.8474]], "relaxed_in": "r²SCAN", "starting_structure": "a calculated one from the Materials Project"}, "values": {"stable_charges": null, "transition_levels": null}, "ground_state": {"method": "r²SCAN", "program": "our DFT code", "energy_above_hull_meV_per_atom": 0, "magnetic_order": "none"}, "notes_on_the_results": {"notes": ["Charges from +2 to −2 were calculated, in a supercell of 108 atoms whose images lie 10.0 Å apart. There, at one mean-value k-point, away from Γ, VASP relaxed 16 defect structures with PBEsol, and then, with r²SCAN, the best at each charge that the defect held. A relaxation stops, often at its first step in the second functional, once it is predicted to gain under 4 meV more in the first or 8 meV in the second, and that gain is counted. One that runs out of steps may have up to 50 meV left. The size correction (after Kumagai and Oba) uses a static permittivity of 4.6 to 6.0 by axis. Of two sites it is on the one that is lowest at a charge of 0, by 0.09 eV in PBEsol. Its other charges were started only there, and on another site its levels may differ.", "VASP then ran HSE06 on three of the defect's structures and on the perfect cell, with the atoms held. Those are the states that were stable in r²SCAN or might become so, and the hybrid hasn't tested any other charge. The valence-band top is the perfect cell's highest level, moved by r²SCAN's step from its k-point to the true top, and the gap of 7.7 eV is HSE06's by our DFT code.", "Its levels in HSE06 aren't settled, since the study in r²SCAN, with self-interaction taken out, traps a hole on it, and the hybrid binds it less than that study does, and by under 0.6 eV if at all, on a structure from that study.", "Counting from the valence-band top, the study from r²SCAN's energies, in the same gap, has (+1/0) at 1.07 eV. That study's energy at a charge of +1 isn't plain r²SCAN's, whose self-interaction tends to spread a carrier. The trapped hole's energy is taken from its orbital, as calculated in the same structure without that carrier. Not all of that study's levels are settled.", "These further numbers aren't settled. By HSE06's own states, at +1, 0 and −2, (+1/0) lies 0.06 eV inside the valence band, and the charge is 0 throughout the gap.", "Another form of this crystal is 2 meV per atom lower, so this one may be unstable to a distortion that this supercell can't hold."]}, "run_times": {"this_property": ["Our DFT code, r²SCAN single point (36 atoms, 30 k-points): 37 s on 4 vCPUs (AMD EPYC).", "Our DFT code, HSE06 single point with band energies (36 atoms, 16 k-points, bands at 1 k-point): 1.8 min on 16 vCPUs (AMD EPYC).", "Our DFT code, r²SCAN single point with band energies (36 atoms, 48 k-points, bands at 4 k-points): 10 s on 16 vCPUs (AMD EPYC).", "Our DFT code, r²SCAN DFPT Γ-point phonons, permittivity and Born charges with their ground state (36 atoms, 30 k-points, further k-points of its own for the field's response): 94 s on 16 vCPUs (AMD EPYC).", "pydefect, finite-size charge corrections, 21 runs: 2 to 3 s each on 4 vCPUs, summing to 53 s.", "Its runs, timed or not, include those on the perfect crystal, and the semilocal search for the defect's structures."]}}